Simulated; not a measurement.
{"formula": "TiAl2", "space_group": "I4_1/amd", "property": "lattice thermal conductivity", "of": {"temperature_K": 600}, "method": {"name": "the phonons' Boltzmann equation with three-phonon, four-phonon and isotope scattering but none by electrons, and wave-like tunnelling between branches, on forces from r²SCAN", "program": "The DFT code, phono3py 4.13 and FourPhonon 1.3, with our own scripts for the force constants", "known_error": "In our test on six metals, against the lattice's part in published calculations that have the electrons' scattering, three came within 15% and three were about 2 to 4 times too high, and four carbides and nitrides that we checked for their high values were 4 to 9 times too high."}, "notes": ["The conductivity is a mean over directions, for the perfect lattice as it is at 0 K, whether or not that survives to this temperature.", "The force constants were fitted to the forces in 76 randomly displaced supercells, without the long-range forces of Born charges, which need a gap.", "In r²SCAN the crystal has no gap, or one of under 0.1 eV. Heat that electrons carry, which is most of a good metal's, is left out, and so is their scattering of phonons. In our test, InAs, InSb and black phosphorus, whose calculated gaps are under 0.1 eV, came within 13% of their measured conductivities. Cu, TiC and θ-TaN came within 15% of the lattice's part in published calculations that have that scattering, but W was 4 times as high. Al was about 2 to 3.5 times as high as published even without it. TiN, HfN, TaC and NbC, which were checked for their high values, were 4 to 9 times as high as published lattice parts.", "The strongest bonds set the cubic forces' share, which says little of a loosely held atom.", "The carriers' medians are weighted by the heat that each mode carries, and that of the free path needn't be the product of the other two. These medians follow whichever modes still carry the heat, so more scattering can raise them.", "Branches are counted from the lowest at each wavevector.", "The phonons' mesh has 726 wavevectors, and a listed mode's share of the heat is that of all its equivalent wavevectors together. The modes nearest Γ also stand for the longer waves that the mesh misses, so their shares, and those of the lowest frequencies, depend on the mesh. The four-phonon rates are sampled at random, so the lifetime and share of a mode that is scattered mostly that way can be far off.", "Tunnelling between branches is in the conductivity, and is left out of the shares of the heat and of the medians. Tunnelling isn't calculated again for any figure in grains, with one isotope or without four-phonon scattering.", "The grains' walls are taken to scatter every phonon.", "The heat capacity and the diffusivity too are the vibrations' alone.", "The supercells' electrons are smeared by 0.2 eV, which weakens any anomaly that comes from the Fermi surface.", "Wavevectors q are in the reciprocal axes of the conventional cell."], "values": {"conductivity_W_per_m_K": 10, "conductivity_by_axis_W_per_m_K": {"a": 11, "b": 11, "c": 7.7}, "isotopically_pure_conductivity_W_per_m_K": 10, "conductivity_in_100_nm_grains_W_per_m_K": 8.4, "lattice_thermal_diffusivity_mm2_per_s": 4.0, "isochoric_heat_capacity_MJ_per_m3_K": 2.54, "heat_carriers": {"median_free_path_nm": 11, "median_speed_km_per_s": 3.6, "median_lifetime_ps": 4.0, "percent_of_heat_capacity_that_carries_half_the_heat": 5.5}, "frequency_below_which_heat_is_carried_cm-1": {"50%": 168, "90%": 275}, "percent_of_heat_by_frequency_cm-1": {"0 to 50": 8, "50 to 100": 17, "100 to 150": 16, "150 to 200": 26, "200 to 250": 20, "250 to 300": 10, "over 300": 5}, "percent_of_heat_by_branch": {"1": 13, "2": 10, "3": 16, "4": 5, "5": 8, "6": 7, "7 to 36": 41}, "modes_that_carry_the_most_heat": [{"branch": 3, "at": "q = (1/11, 0, 0)", "equivalent_wavevectors": 4, "frequency_cm-1": 58, "speed_km_per_s": 7.4, "lifetime_ps": 18, "percent_of_heat": 2.9}, {"branch": 3, "at": "q = (1/11, 0, 1/3)", "equivalent_wavevectors": 8, "frequency_cm-1": 71, "speed_km_per_s": 7.8, "lifetime_ps": 10, "percent_of_heat": 2.7}, {"branch": 3, "at": "q = (0, 0, 1/3)", "equivalent_wavevectors": 2, "frequency_cm-1": 36, "speed_km_per_s": 7.8, "lifetime_ps": 53, "percent_of_heat": 2.1}, {"branch": 1, "at": "q = (1/11, 0, 1/3)", "equivalent_wavevectors": 8, "frequency_cm-1": 42, "speed_km_per_s": 4.7, "lifetime_ps": 16, "percent_of_heat": 1.6}, {"branch": 5, "at": "q = (2/11, 1/11, 2/3)", "equivalent_wavevectors": 16, "frequency_cm-1": 153, "speed_km_per_s": 6.8, "lifetime_ps": 3.8, "percent_of_heat": 1.0}, {"branch": 3, "at": "q = (1/11, 1/11, 1/3)", "equivalent_wavevectors": 8, "frequency_cm-1": 97, "speed_km_per_s": 7.8, "lifetime_ps": 4.2, "percent_of_heat": 1.0}, {"branch": 2, "at": "q = (1/11, 0, 1/3)", "equivalent_wavevectors": 8, "frequency_cm-1": 48, "speed_km_per_s": 5.3, "lifetime_ps": 7.1, "percent_of_heat": 0.9}, {"branch": 1, "at": "q = (1/11, 0, 0)", "equivalent_wavevectors": 4, "frequency_cm-1": 40, "speed_km_per_s": 5.2, "lifetime_ps": 10, "percent_of_heat": 0.8}], "heat_capacity_weighted_anharmonic_linewidth_percent_of_frequency": 0.82, "cubic_forces_at_classical_thermal_displacements_percent_of_harmonic": 18, "four_phonon_percent_of_heat_carrying_phonons_scattering": 16, "tunnelling_percent_of_conductivity": 6}, "structure": {"origin_choice": 2, "cell": {"a": 3.95, "c": 24.167}, "sites": [["Ti", "8e", 0, 0.25, 0.2971], ["Al", "8e", 0, 0.25, 0.125], ["Al", "8e", 0, 0.25, 0.7887]], "relaxed_in": "r²SCAN", "starting_structure": "a calculated one from the Materials Project"}, "ground_state": {"method": "r²SCAN", "program": "dft", "energy_above_hull_meV_per_atom": 0, "magnetic_order": "none"}, "notes_on_the_results": {"notes": ["The conductivity would be 27% higher without four-phonon scattering, and 1% lower in the relaxation-time approximation.", "Our own correction for the longest sound waves, which phono3py's mesh samples poorly, gives 5% of the conductivity.", "A separate calculation of its harmonic spectrum, by frozen waves, found no imaginary mode at its own wavevectors."]}, "run_times": {"this_property": ["Drawing of randomly displaced supercells: 1 s on 4 vCPUs (AMD EPYC).", "r²SCAN single point, 80 runs: from 11 s (36 atoms, 30 k-points) to 57 s (60 atoms, 48 k-points) on 16 vCPUs, summing to 30 min.", "phono3py and FourPhonon, phonon Boltzmann transport with three-phonon scattering and randomly sampled four-phonon processes, after a fit of force constants to given forces (12 atoms, 726 three-phonon q-points): 3.8 min on 16 vCPUs (Intel Xeon).", "Together these used 9.1 vCPU-hours."]}}